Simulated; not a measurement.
{"material": "amorphous SiO₂/largely crystalline HfO₂ with an oxide layer of 75% Ac and 25% Mg", "family": "dipole layers between amorphous silica and largely crystalline hafnia", "design": {"dopant": "Mg", "codopant": "Ac", "share": 75}, "added_cations_1e14_per_cm2": {"Ac": 5.44, "Mg": 1.81}, "method": "Learned potentials made this structure. NEP89 quenched the two films, and PET-MAD relaxed them, and then, with every mass set to 25 u, melted the middle of the stack at 5000 K, held it at 3200 K for 4.5 ps, cooled it to 1400 K in 9 ps and then to 100 K, and relaxed it. r²SCAN at 500 eV (PAW, Γ point, dipole correction) then relaxed it for up to 12 steps, towards 0.12 eV/Å. Atoms tagged 0 stayed where the potentials put them, and those tagged 2 moved as one body. The undoped stacks' and crystalline oxides' values were calculated beforehand in the DFT code, with the same PAW files. A threshold shift is the vacuum step of a blank, which is the same stack with a layer of HfO₂, less this stack's.", "check_against_measurements": "This method missed its check: for six elements, differences between mean shifts were 0.32 V off, where 0.25 was allowed and predicting no change gives 0.44. That supports a large change's direction, and not its size. The other quantities are unchecked. No measured shift was compared for Ac.", "limits": "There is no silicon channel, gate metal or fixed charge, and the layer was put at the interface by hand. The potentials have no explicit long-range electrostatics. PET-MAD's energies favour large dipoles more than r²SCAN's do, so it probably exaggerates differences between layers. The slab's free faces can set its gap. The melt's height is fixed by an assumed volume for each oxide, which the added thickness mostly repeats.", "note": "This is one small glass. Its step scatters from glass to glass by 0.6 to 1.2 V, depending on the layer, so only the mean of many is a prediction. A state's shares are as the DFT code divides it among the atoms, and another division would give other shares.", "zero_of_the_shifts": "The blank only adds HfO₂ to HfO₂, which should shift nothing, yet its vacuum step lies 0.26 ± 0.05 V from that of the stack with no layer, for an unknown cause. So the zero of these shifts is unsure by about that much, and those from the blank were mostly more negative than the measured ones.", "threshold_shift_of_all_cells_V": {"mean": -0.437, "standard_error": 0.076, "cells": 127, "mean_from_the_stack_with_no_layer": -0.168}, "r2SCAN": {"vacuum_step_hafnia_less_silica_eV": -0.959, "slab_gap_eV": 3.324, "highest_filled_state_shares": {"Si": 0.0, "O": 0.91, "Hf": 0.04, "Ac": 0.06, "Mg": 0.0}, "lowest_empty_state_shares": {"Si": 0.0, "O": 0.42, "Hf": 0.5, "Ac": 0.07, "Mg": 0.0}, "threshold_shift_V": -0.282, "largest_force_left_eV_per_angstrom": 0.594, "dopants": {"Ac": {"effective_coordination_number": 4.78, "oxygen_bond_angstrom": 2.481, "share_of_its_oxygens_on_Si": 0.48, "share_of_its_oxygens_on_Hf": 0.52}, "Mg": {"effective_coordination_number": 4.02, "oxygen_bond_angstrom": 2.028, "share_of_its_oxygens_on_Si": 0.89, "share_of_its_oxygens_on_Hf": 0.22}}, "Si_O_Si_bridges": 41, "oxygens_on_one_Si": 14, "O_O_bonds": 0}, "structure_from_the_learned_potentials": {"cell_angstrom": [10.5, 10.5, 30.0], "elements": "Si Si O O O O Si Si O Si Si Si O O Si O O O O O Si Si Si O Si Si O O Si Si O Si O O O O O Si Si O O O O O O O O O O O Si O Si O O O Si O O O Si O O O O O O O O Si Si O O O O O Hf Hf Hf O O O Hf O O O O O Hf O Hf O Hf O O O O Hf O O Hf O Hf Hf Hf O O Hf Hf O Hf O O O O O Hf O O O O O Hf Hf Hf O Hf O Hf O O O O O O Hf O O O O O Hf O Hf Ac O O O O Ac O Mg O O Ac O Mg O Ac O Ac Ac O", "tags": "1110111010001000001010101001111100010000111001100100101001011110011001011121111112121222212121211222122211121122221211122121211222111122222211211111111111111111111", "positions_angstrom": [[2.301, 0.313, 12.385], [8.174, 1.024, 9.444], [1.961, 5.718, 9.862], [2.651, 1.291, 7.476], [2.152, 9.908, 13.725], [7.738, 4.611, 14.441], [8.133, 10.407, 13.783], [8.625, 1.405, 6.367], [8.42, 6.782, 12.751], [2.862, 2.906, 7.407], [1.826, 6.92, 8.76], [10.411, 3.842, 6.317], [7.268, 9.171, 12.973], [6.499, 3.457, 7.64], [7.624, 4.631, 7.684], [4.256, 3.054, 6.485], [7.015, 5.874, 6.86], [8.949, 10.359, 5.944], [7.543, 8.072, 10.482], [7.37, 8.236, 5.819], [10.014, 0.121, 11.662], [3.783, 0.12, 7.514], [3.042, 4.536, 10.197], [3.461, 9.398, 6.483], [7.354, 7.793, 12.057], [7.291, 8.768, 9.025], [8.755, 1.414, 8.01], [5.876, 7.096, 12.291], [3.187, 3.009, 12.984], [8.354, 3.846, 10.423], [1.677, 5.876, 14.843], [4.454, 6.744, 11.514], [2.096, 7.242, 5.614], [6.136, 8.044, 8.135], [7.091, 1.838, 5.881], [0.706, 0.996, 18.797], [9.135, 4.276, 7.23], [0.604, 6.722, 6.101], [6.324, 7.329, 6.671], [3.176, 3.6, 8.865], [1.826, 6.184, 17.286], [8.901, 0.795, 12.656], [7.626, 2.372, 10.153], [7.843, 4.937, 9.248], [9.776, 2.42, 5.735], [10.338, 9.106, 11.992], [1.734, 8.285, 9.623], [1.421, 3.504, 6.9], [3.222, 7.095, 7.936], [9.912, 3.644, 10.656], [3.409, 7.758, 6.458], [8.639, 8.682, 8.066], [8.47, 5.134, 13.099], [4.869, 7.239, 5.949], [4.334, 7.875, 10.355], [10.0, 7.893, 5.836], [8.78, 8.806, 6.417], [2.865, 9.736, 11.364], [7.026, 10.352, 9.273], [7.72, 4.393, 11.852], [2.748, 6.364, 15.964], [10.074, 4.893, 13.309], [3.327, 7.03, 12.617], [5.224, 0.85, 7.289], [3.758, 9.966, 8.975], [2.522, 3.722, 11.551], [4.389, 5.301, 10.739], [0.204, 5.249, 5.48], [0.657, 6.54, 7.718], [3.183, 8.948, 10.028], [5.748, 2.313, 6.768], [9.451, 0.362, 10.187], [8.175, 7.983, 18.867], [6.202, 2.597, 20.756], [7.843, 2.573, 24.514], [4.537, 3.578, 13.553], [9.527, 7.751, 20.353], [4.78, 4.33, 20.396], [4.737, 7.67, 20.52], [9.155, 6.687, 16.459], [3.641, 2.606, 20.57], [2.593, 6.078, 24.508], [1.844, 9.523, 18.956], [10.284, 2.576, 24.457], [4.111, 5.435, 16.163], [7.845, 6.072, 24.509], [2.586, 9.577, 24.512], [10.238, 7.828, 22.5], [8.989, 7.825, 24.087], [1.223, 9.598, 17.062], [6.402, 9.573, 22.987], [5.724, 1.274, 18.458], [8.99, 0.822, 24.089], [3.36, 4.444, 18.867], [7.515, 4.319, 22.698], [5.844, 2.776, 16.146], [1.075, 9.762, 20.842], [3.736, 0.824, 24.087], [4.988, 0.823, 22.502], [7.518, 0.82, 22.701], [4.411, 3.75, 17.114], [4.989, 7.822, 22.5], [3.736, 7.826, 24.084], [3.739, 4.325, 24.089], [10.071, 0.78, 20.467], [8.942, 9.716, 20.486], [0.525, 7.812, 19.055], [1.153, 6.078, 22.981], [7.455, 2.553, 18.68], [0.768, 5.973, 20.878], [6.403, 6.072, 22.986], [7.516, 7.824, 22.699], [4.988, 4.323, 22.504], [10.24, 0.824, 22.501], [5.584, 9.533, 20.706], [10.285, 6.077, 24.454], [2.032, 6.118, 19.298], [0.894, 2.576, 20.898], [6.588, 9.197, 16.222], [2.266, 7.828, 22.693], [2.268, 0.827, 22.696], [1.823, 2.913, 13.874], [6.402, 2.57, 22.987], [2.126, 2.518, 19.211], [1.15, 9.577, 22.982], [8.878, 2.48, 20.12], [4.912, 0.943, 20.286], [10.28, 9.577, 24.457], [1.153, 2.576, 22.984], [2.591, 2.577, 24.513], [0.81, 4.237, 18.873], [6.043, 6.164, 20.571], [8.77, 5.801, 20.127], [5.864, 4.092, 18.594], [5.027, 9.573, 24.455], [8.99, 4.321, 24.085], [5.033, 2.573, 24.461], [5.035, 6.077, 24.46], [7.838, 9.573, 24.52], [2.267, 4.326, 22.698], [8.067, 1.088, 17.435], [9.992, 4.27, 20.382], [10.239, 4.322, 22.499], [6.248, 0.66, 16.461], [10.276, 4.795, 16.061], [2.793, 2.585, 17.201], [9.222, 9.749, 14.747], [0.9, 1.032, 11.903], [3.516, 6.017, 20.767], [4.897, 8.822, 14.43], [3.247, 7.998, 19.164], [0.516, 3.417, 12.223], [7.019, 0.892, 14.473], [8.522, 4.013, 17.808], [1.05, 7.498, 13.158], [3.458, 1.427, 12.546], [6.313, 3.232, 14.265], [3.219, 0.503, 19.237], [2.112, 0.792, 15.703], [3.227, 7.845, 15.604], [9.224, 9.138, 17.011], [7.361, 6.085, 17.966], [4.37, 0.262, 15.691]]}, "structure_after_r2SCAN": {"cell_angstrom": [10.5, 10.5, 30.0], "elements": "Si Si O O O O Si Si O Si Si Si O O Si O O O O O Si Si Si O Si Si O O Si Si O Si O O O O O Si Si O O O O O O O O O O O Si O Si O O O Si O O O Si O O O O O O O O Si Si O O O O O Hf Hf Hf O O O Hf O O O O O Hf O Hf O Hf O O O O Hf O O Hf O Hf Hf Hf O O Hf Hf O Hf O O O O O Hf O O O O O Hf Hf Hf O Hf O Hf O O O O O O Hf O O O O O Hf O Hf Ac O O O O Ac O Mg O O Ac O Mg O Ac O Ac Ac O", "tags": "1110111010001000001010101001111100010000111001100100101001011110011001011121111112121222212121211222122211121122221211122121211222111122222211211111111111111111111", "positions_angstrom": [[2.048, 0.321, 12.405], [8.137, 1.044, 9.439], [1.897, 5.724, 9.865], [2.651, 1.291, 7.476], [1.942, 9.832, 13.672], [7.49, 4.559, 14.392], [7.72, 10.632, 13.797], [8.625, 1.405, 6.367], [8.198, 6.802, 12.788], [2.862, 2.906, 7.407], [1.826, 6.92, 8.76], [10.411, 3.842, 6.317], [7.027, 9.256, 13.035], [6.499, 3.457, 7.64], [7.624, 4.631, 7.684], [4.256, 3.054, 6.485], [7.015, 5.874, 6.86], [8.949, 10.359, 5.944], [7.45, 8.111, 10.521], [7.37, 8.236, 5.819], [9.72, 0.161, 11.762], [3.783, 0.12, 7.514], [2.977, 4.525, 10.206], [3.461, 9.398, 6.483], [7.168, 7.884, 12.115], [7.291, 8.768, 9.025], [8.755, 1.414, 8.01], [5.701, 7.156, 12.301], [2.983, 3.022, 12.976], [8.254, 3.835, 10.42], [1.148, 6.198, 14.787], [4.295, 6.762, 11.549], [2.096, 7.242, 5.614], [6.136, 8.044, 8.135], [7.091, 1.838, 5.881], [-0.176, 1.058, 18.693], [9.135, 4.276, 7.23], [0.604, 6.722, 6.101], [6.324, 7.329, 6.671], [3.176, 3.6, 8.865], [1.215, 6.332, 17.226], [8.513, 0.899, 12.583], [7.525, 2.382, 10.098], [7.843, 4.937, 9.248], [9.776, 2.42, 5.735], [9.949, 9.134, 12.105], [1.642, 8.305, 9.556], [1.421, 3.504, 6.9], [3.222, 7.095, 7.936], [9.805, 3.628, 10.664], [3.409, 7.758, 6.458], [8.639, 8.682, 8.066], [8.213, 5.13, 13.068], [4.869, 7.239, 5.949], [4.168, 7.933, 10.42], [10.0, 7.893, 5.836], [8.78, 8.806, 6.417], [2.553, 9.871, 11.24], [7.026, 10.352, 9.273], [7.535, 4.418, 11.778], [2.247, 6.486, 15.966], [9.82, 4.89, 13.223], [3.122, 6.998, 12.607], [5.224, 0.85, 7.289], [3.758, 9.966, 8.975], [2.374, 3.713, 11.501], [4.297, 5.329, 10.74], [0.204, 5.249, 5.48], [0.657, 6.54, 7.718], [3.057, 9.013, 10.021], [5.748, 2.313, 6.768], [9.403, 0.416, 10.215], [7.272, 8.053, 18.805], [5.308, 2.664, 20.688], [6.89, 2.666, 24.418], [4.332, 3.632, 13.477], [8.639, 7.838, 20.276], [3.903, 4.421, 20.309], [3.923, 7.767, 20.418], [8.409, 6.741, 16.481], [2.764, 2.686, 20.499], [1.64, 6.171, 24.412], [0.999, 9.578, 18.913], [9.332, 2.669, 24.361], [3.396, 5.288, 16.136], [6.892, 6.165, 24.413], [1.634, 9.67, 24.416], [9.286, 7.922, 22.404], [8.037, 7.918, 23.991], [0.524, 9.612, 17.014], [5.45, 9.666, 22.891], [4.78, 1.468, 18.349], [8.038, 0.915, 23.993], [2.541, 4.474, 18.77], [6.563, 4.413, 22.601], [5.36, 2.926, 16.173], [0.168, 9.859, 20.781], [2.784, 0.917, 23.991], [4.036, 0.916, 22.406], [6.565, 0.914, 22.605], [3.69, 3.629, 17.089], [4.037, 7.915, 22.404], [2.784, 7.919, 23.988], [2.786, 4.418, 23.993], [9.173, 0.87, 20.358], [8.056, 9.808, 20.377], [-0.332, 7.889, 18.992], [0.201, 6.171, 22.885], [6.59, 2.647, 18.77], [-0.109, 6.023, 20.78], [5.45, 6.165, 22.89], [6.564, 7.918, 22.603], [4.036, 4.417, 22.408], [9.288, 0.917, 22.405], [4.735, 9.636, 20.647], [9.333, 6.17, 24.358], [1.203, 6.193, 19.236], [0.001, 2.695, 20.774], [6.07, 9.406, 16.09], [1.314, 7.922, 22.597], [1.315, 0.921, 22.6], [1.602, 3.004, 13.834], [5.449, 2.663, 22.891], [1.264, 2.578, 19.122], [0.198, 9.671, 22.886], [7.955, 2.546, 20.263], [4.017, 1.03, 20.193], [9.328, 9.671, 24.36], [0.201, 2.67, 22.888], [1.639, 2.67, 24.417], [-0.002, 4.378, 18.719], [5.171, 6.226, 20.571], [7.869, 5.938, 20.166], [5.055, 4.187, 18.575], [4.075, 9.666, 24.358], [8.037, 4.415, 23.988], [4.081, 2.666, 24.365], [4.083, 6.17, 24.364], [6.886, 9.667, 24.424], [1.315, 4.42, 22.601], [7.259, 1.13, 17.664], [9.061, 4.364, 20.17], [9.287, 4.416, 22.403], [5.575, 0.808, 16.42], [9.786, 4.993, 16.131], [1.949, 2.599, 17.119], [8.844, 10.258, 14.861], [0.601, 1.055, 12.1], [2.664, 6.108, 20.667], [4.387, 8.952, 14.312], [2.406, 8.104, 19.144], [0.33, 3.375, 12.261], [6.536, 1.108, 14.394], [7.85, 4.11, 18.154], [0.686, 7.22, 12.72], [3.206, 1.429, 12.566], [6.016, 3.179, 14.293], [2.339, 0.581, 19.204], [1.352, 0.76, 15.598], [3.049, 7.866, 15.813], [8.478, 9.228, 17.007], [6.546, 6.139, 17.854], [3.758, 0.434, 15.652]]}, "run_times": ["melt and quench of 2 cells with the learned potential PET-MAD, 64 runs (163 atoms): 2,132 to 4,833 s each on 4 vCPUs (AMD EPYC, Intel Xeon).", "r²SCAN relaxation, 127 runs (163 atoms): 269 to 2,180 s each on 16 vCPUs (AMD EPYC, Intel Xeon).", "HSE06 single point, 4 runs (163 atoms): 701 to 1,604 s each on 16 vCPUs (AMD EPYC, Intel Xeon)."]}